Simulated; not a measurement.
{"conductor": "Cu (fcc)", "boundary": "Σ13 (510)[001] symmetric tilt boundary", "disorientation_deg": 22.6, "guest": "Al", "series": ["The resistance that guests add to the Σ13 (510)[001] symmetric tilt boundary of Cu (fcc)", "The resistance that Al adds to conductors' grain boundaries"], "method": "Landauer transmission at zero bias between two semi-infinite perfect crystals, from plane-wave PAW DFT in our DFT code, in r²SCAN, PBEsol and LAK (the meta-GGA of Lebeda, Aschebrock and Kümmel), all on one structure. The junction's potential comes from a slab of 138 atoms, with about 15 Å or more of each crystal, k-points that span 38 Å or more, a Gaussian smearing of 0.1 eV and no search for lower electronic states. Each crystal's potential comes from a bulk run of its own. The plane waves fade out smoothly around 450 eV in r²SCAN, 360 eV in PBEsol and 570 eV in LAK. The conductance per area, G, is averaged over the electrons' energies at 300 K, with the atoms at rest, and is summed over 1,281 inequivalent k-points in r²SCAN, which the program refined. With G₁ and G₂ the perfect crystals' ballistic conductances, the specific resistance is 1/G − (1/G₁ + 1/G₂)/2, a formula that takes the arriving electrons' directions to be randomised. 1 fΩ m² is 10⁻¹⁵ Ω m². Those sizes and methods are of the cell with 3.07 guests per nm². The clean boundary has the same cutoffs, in its own repeat.", "structure_found_by": "The clean boundary is flat, ordered and at 0 K. 1,031 trials on interatomic potentials, ranked by the learned potential PET-MAD, proposed its forms. r²SCAN relaxed the best in a periodic bicrystal, whose boundaries are about 12 Å apart, and this is the lowest that ended soundly, or the simplest that ties with it. It was then set between two perfect crystals at r²SCAN's lattice, which were held at the offset of that bicrystal's grains, and r²SCAN relaxed the 18 Å between them again, in a slab with about 7 Å or more of each. At 1.02 guests per nm², a learned potential proposed the guest's sites, r²SCAN relaxed 8 of them, and the lowest sound one was taken. Each denser cell starts from that site in a smaller repeat, with no new search, so it needn't be the lowest form at its coverage, and whether it would form wasn't calculated. Every cell was relaxed as a bicrystal with guests at one of its two boundaries, whose grains could part and slide, and then between perfect crystals as the clean one was. The guests are an ordered array, and not a random one. The dilute guest had no moment over 0.1 μB, so no cell has spin.", "tests": "On 15 ordered grain boundaries in 11 conductors, 25 Å of each crystal in the slab changed the resistance by at most 0.5%. Relaxing a region about 10 Å thicker around each of those boundaries changed its resistance by at most 2%. As a second code, SIESTA with TBtrans repeated 200 of our smaller ordered boundaries in PBEsol, on the same structures and by the same formula. Of those, 95 had a guest, and 183 were drawn at random. It gave no result on 2 more. Our DFT code's whole resistance differed from SIESTA's by a median 1.3%, and by at most 20%. In seven null tests, in which the guest was the host's own atom in a shaken supercell, the resistance came within 1.5% of the clean boundary's, and our margin for a real change is twice that. Without the refined run, what the guests add in the main method moved by a median 0.2% of the clean boundary's resistance, and by at most 3%, in 51 cells of 19 cases. A null test at copper's coherent twin was then 3.6% off, so without that run the margin is 7% at a boundary that reflects under a tenth.", "lab_check": "We found no usable measurement of what a known amount of an impurity adds to a boundary's resistance. On elemental metals' clean boundaries this method missed its lab check, as in earlier studies, since real polycrystals resisted up to several times as much.", "the_dilute_site": {"about": "In r²SCAN, PBEsol and RPBE, on r²SCAN's structures, scaled to each method's lattice, at a fixed length and at 0 K. A negative energy favours the boundary over the guest's lowest site in the bulk. In 20 tests, twice the area moved such an energy by about 0.04 eV on average (3 to 6% of the mean size), and by 0.2 eV at most. The lab check above isn't of these energies.", "sort": "in place of Cu", "distance_from_the_boundary's_plane_A": 0.0, "segregation_energy_eV": {"r²SCAN": -0.18, "PBEsol": -0.25, "RPBE": -0.08}}, "by_coverage": [{"guests_per_nm2": 1.02, "guests'_spacing_along_their_rows_and_between_those_A": [9.1, 10.8], "doubts": ["Some of these results are doubtful; see the notes after them."], "results": {"r²SCAN": {"specific_resistance_fOhm_m2": 0.114, "conductance_per_fOhm_m2": 1.001, "perfect_crystal's_ballistic_conductance_per_fOhm_m2": 1.13, "percent_of_channels_reflected": 11.4, "program's_estimate_of_the_k_sum's_error_in_the_conductance_percent": 0.4}, "PBEsol": {"specific_resistance_fOhm_m2": 0.111, "conductance_per_fOhm_m2": 1.007, "perfect_crystal's_ballistic_conductance_per_fOhm_m2": 1.13, "percent_of_channels_reflected": 11.1, "program's_estimate_of_the_k_sum's_error_in_the_conductance_percent": 0.3}, "LAK": {"specific_resistance_fOhm_m2": 0.121, "conductance_per_fOhm_m2": 0.9909, "perfect_crystal's_ballistic_conductance_per_fOhm_m2": 1.13, "percent_of_channels_reflected": 12.0, "program's_estimate_of_the_k_sum's_error_in_the_conductance_percent": 0.3}}, "clean_boundary's_specific_resistance_fOhm_m2": {"r²SCAN": 0.112, "PBEsol": 0.111, "LAK": 0.115}, "added_resistance_fOhm_m2": {"r²SCAN": 0.002, "PBEsol": -0.001, "LAK": 0.006}, "added_as_percent_of_the_clean": {"r²SCAN": 1, "PBEsol": -1, "LAK": 5}, "agreement": "The change is within our margin of 3% in some of the methods.", "in_r²SCAN": {"guest's_neighbours_within_1.25_times_its_shortest_bonds_A": {"Cu": [2.59, 2.59, 2.66, 2.66, 2.66, 2.66, 2.84, 2.84, 2.94, 2.94, 2.94, 2.94, 3.02, 3.02]}, "widening_over_the_clean_boundary_A": 0.01, "grains'_slide_from_the_start_A": 0.0, "largest_change_in_a_distance_under_3.5_A_from_the_start_A": 0.04, "guest's_Bader_charge_e": 1.3}, "notes_on_the_results": {"doubts": ["In r²SCAN and PBEsol and LAK this cell or the clean one lacks the second, refined self-consistent run, so their difference is less sure."]}}, {"guests_per_nm2": 3.07, "guests'_spacing_along_their_rows_and_between_those_A": [3.6, 9.1], "doubts": ["Some of these results are doubtful; see the notes after them."], "results": {"r²SCAN": {"specific_resistance_fOhm_m2": 0.16, "conductance_per_fOhm_m2": 0.9573, "perfect_crystal's_ballistic_conductance_per_fOhm_m2": 1.13, "percent_of_channels_reflected": 15.3, "program's_estimate_of_the_k_sum's_error_in_the_conductance_percent": 0.3}, "PBEsol": {"specific_resistance_fOhm_m2": 0.15, "conductance_per_fOhm_m2": 0.9684, "perfect_crystal's_ballistic_conductance_per_fOhm_m2": 1.13, "percent_of_channels_reflected": 14.5, "program's_estimate_of_the_k_sum's_error_in_the_conductance_percent": 0.3}, "LAK": {"specific_resistance_fOhm_m2": 0.176, "conductance_per_fOhm_m2": 0.9402, "perfect_crystal's_ballistic_conductance_per_fOhm_m2": 1.13, "percent_of_channels_reflected": 16.5, "program's_estimate_of_the_k_sum's_error_in_the_conductance_percent": 0.5}}, "clean_boundary's_specific_resistance_fOhm_m2": {"r²SCAN": 0.112, "PBEsol": 0.111, "LAK": 0.115}, "added_resistance_fOhm_m2": {"r²SCAN": 0.047, "PBEsol": 0.038, "LAK": 0.06}, "added_as_percent_of_the_clean": {"r²SCAN": 42, "PBEsol": 35, "LAK": 52}, "agreement": "All 3 methods with a value have it raise the resistance, by 35% to 52%.", "in_r²SCAN": {"guest's_neighbours_within_1.25_times_its_shortest_bonds_A": {"Cu": [2.6, 2.6, 2.66, 2.66, 2.66, 2.66, 2.85, 2.85, 2.93, 2.93, 2.94, 2.94, 3.04, 3.04]}, "widening_over_the_clean_boundary_A": 0.03, "grains'_slide_from_the_start_A": 0.01, "largest_change_in_a_distance_under_3.5_A_from_the_start_A": 0.06, "guest's_Bader_charge_e": 1.31}, "notes_on_the_results": {"doubts": ["In r²SCAN and PBEsol and LAK this cell or the clean one lacks the second, refined self-consistent run, so their difference is less sure."]}}], "the_boundary": {"about": "In r²SCAN, for the clean boundary in the periodic bicrystal. A bond joins atoms within 3.05 Å. An atom is disturbed if its neighbours lie, as a root mean square, over a tenth of the shortest bond from their places in either grain.", "lattice_constants_A": [3.576, 3.576, 3.576], "energy_J_m2": 0.942, "excess_volume_A3_per_A2": 0.22, "repeat's_area_A2": 32.6, "the_boundary's_plane_is": "a mirror", "disturbed_atoms_per_nm2": 30.7, "net_bonds_missing_per_nm2": 6.1, "shortest_distances_A": {"bicrystal": {"Cu–Cu": 2.31}, "bulk": {"Cu–Cu": 2.53}}}, "structure_at_3.07_guests_per_nm2": {"guest's_place_among_the_atoms_between_counted_from_0": 24, "repeat_in_the_plane_A": [[3.5757, 0.0, 0.0], [0.0, 9.1162, 0.0]], "lower_crystal": {"fills_the_heights_below_A": 2.929, "vectors_A": [[-3.5757, 0.0, 0.0], [0.0, -9.1162, 0.0], [1.7878, -1.7531, 0.3506]], "atoms_A": [["Cu", 2.685, 5.436, 5.91]]}, "atoms_between_A": [["Cu", 2.685, 1.229, 3.105], ["Cu", 0.897, 8.588, 3.461], ["Cu", 2.685, 6.835, 3.816], ["Cu", 0.897, 5.091, 4.159], ["Cu", 2.685, 3.339, 4.5], ["Cu", 0.897, 1.583, 4.852], ["Cu", 2.685, 8.939, 5.21], ["Cu", 0.897, 7.182, 5.58], ["Cu", 2.685, 5.428, 5.932], ["Cu", 0.897, 3.686, 6.256], ["Cu", 2.685, 1.947, 6.595], ["Cu", 0.897, 0.2, 6.951], ["Cu", 2.685, 7.537, 7.318], ["Cu", 0.897, 5.744, 7.696], ["Cu", 2.685, 4.001, 8.049], ["Cu", 0.897, 2.325, 8.375], ["Cu", 2.685, 0.593, 8.685], ["Cu", 0.897, 7.903, 9.005], ["Cu", 2.685, 6.051, 9.402], ["Cu", 0.897, 4.312, 9.918], ["Cu", 2.685, 2.712, 10.281], ["Cu", 0.897, 0.979, 10.402], ["Cu", 2.685, 8.209, 10.655], ["Cu", 0.897, 6.416, 11.016], ["Al", 2.685, 4.831, 12.185], ["Cu", 0.897, 8.52, 12.188], ["Cu", 2.685, 1.142, 12.188], ["Cu", 0.897, 2.949, 12.189], ["Cu", 0.897, 6.414, 13.36], ["Cu", 2.685, 8.208, 13.721], ["Cu", 0.897, 0.979, 13.974], ["Cu", 2.685, 2.712, 14.096], ["Cu", 0.897, 4.311, 14.459], ["Cu", 2.685, 6.051, 14.975], ["Cu", 0.897, 7.902, 15.37], ["Cu", 2.685, 0.592, 15.691], ["Cu", 0.897, 2.325, 16.002], ["Cu", 2.685, 4.001, 16.327], ["Cu", 0.897, 5.744, 16.68], ["Cu", 2.685, 7.537, 17.058], ["Cu", 0.897, 0.2, 17.426], ["Cu", 2.685, 1.947, 17.781], ["Cu", 0.897, 3.686, 18.12], ["Cu", 2.685, 5.428, 18.445], ["Cu", 0.897, 7.182, 18.797], ["Cu", 2.685, 8.939, 19.166], ["Cu", 0.897, 1.582, 19.524], ["Cu", 2.685, 3.338, 19.877], ["Cu", 0.897, 5.09, 20.217], ["Cu", 2.685, 6.835, 20.56], ["Cu", 0.897, 8.588, 20.915], ["Cu", 2.685, 1.228, 21.272]], "upper_crystal": {"fills_the_heights_above_A": 21.447, "vectors_A": [[3.5757, 0.0, 0.0], [0.0, 9.1162, 0.0], [-1.7878, 1.7531, 0.3506]], "atoms_A": [["Cu", 0.897, 3.683, 18.116]]}}, "run_times": ["r²SCAN relaxation between two leads, in our DFT code (92 atoms): 11 s on one H200.", "r²SCAN relaxation of a bicrystal and its third vector, in our DFT code, 2 runs (204 atoms): 11 to 20 s each on one H100.", "r²SCAN relaxation between two leads, in our DFT code, 2 runs (92 to 276 atoms): 234 to 802 s each on 32 vCPUs (AMD EPYC 9755).", "r²SCAN transmission in our DFT code, 3 runs (138 to 414 atoms): 135 to 1,310 s each on one H100.", "PBEsol transmission in our DFT code, 3 runs (138 to 414 atoms): 113 to 917 s each on one H100.", "LAK transmission in our DFT code, 3 runs (138 to 414 atoms): 120 to 1,539 s each on one H100.", "r²SCAN relaxation of a bicrystal and its third vector, in our DFT code, 2 runs (68 atoms): 42 to 184 s each on 16 vCPUs (Intel Xeon, Intel Xeon 6975P-C)."]}